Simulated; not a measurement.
{"material": "amorphous SiO₂/largely crystalline HfO₂ with an oxide layer of 50% Cs and 50% Sc", "family": "dipole layers between amorphous silica and largely crystalline hafnia", "design": {"dopant": "Cs", "codopant": "Sc", "share": 50}, "added_cations_1e14_per_cm2": {"Cs": 3.63, "Sc": 3.63}, "method": "Learned potentials made this structure. NEP89 quenched the two films, and PET-MAD relaxed them, and then, with every mass set to 25 u, melted the middle of the stack at 5000 K, held it at 3200 K for 4.5 ps, cooled it to 1400 K in 9 ps and then to 100 K, and relaxed it. r²SCAN at 500 eV (PAW, Γ point, dipole correction) then relaxed it for up to 12 steps, towards 0.12 eV/Å. Atoms tagged 0 stayed where the potentials put them, and those tagged 2 moved as one body. The undoped stacks' and crystalline oxides' values were calculated beforehand in the DFT code, with the same PAW files. A threshold shift is the vacuum step of a blank, which is the same stack with a layer of HfO₂, less this stack's.", "check_against_measurements": "This method missed its check: for six elements, differences between mean shifts were 0.32 V off, where 0.25 was allowed and predicting no change gives 0.44. That supports a large change's direction, and not its size. The other quantities are unchecked. No measured shift was compared for Cs. Measured with Sc alone, in other stacks: −0.05 V for a whole film of its oxide, with fixed charge taken out (Adachi et al., ECS Transactions 11(4), 157, 2007).", "limits": "There is no silicon channel, gate metal or fixed charge, and the layer was put at the interface by hand. The potentials have no explicit long-range electrostatics. PET-MAD's energies favour large dipoles more than r²SCAN's do, so it probably exaggerates differences between layers. The slab's free faces can set its gap. The melt's height is fixed by an assumed volume for each oxide, which the added thickness mostly repeats.", "note": "This is one small glass. Its step scatters from glass to glass by 0.6 to 1.2 V, depending on the layer, so only the mean of many is a prediction. A state's shares are as the DFT code divides it among the atoms, and another division would give other shares.", "zero_of_the_shifts": "The blank only adds HfO₂ to HfO₂, which should shift nothing, yet its vacuum step lies 0.26 ± 0.05 V from that of the stack with no layer, for an unknown cause. So the zero of these shifts is unsure by about that much, and those from the blank were mostly more negative than the measured ones.", "threshold_shift_of_all_cells_V": {"mean": -1.004, "standard_error": 0.094, "cells": 127, "mean_from_the_stack_with_no_layer": -0.738}, "r2SCAN": {"vacuum_step_hafnia_less_silica_eV": 0.615, "slab_gap_eV": 3.69, "highest_filled_state_shares": {"O": 0.95, "Si": 0.0, "Hf": 0.05, "Sc": 0.0, "Cs": 0.0}, "lowest_empty_state_shares": {"O": 0.67, "Si": 0.25, "Hf": 0.0, "Sc": 0.04, "Cs": 0.03}, "threshold_shift_V": -1.953, "largest_force_left_eV_per_angstrom": 1.334, "dopants": {"Cs": {"effective_coordination_number": 7.68, "oxygen_bond_angstrom": 3.147, "share_of_its_oxygens_on_Si": 0.53, "share_of_its_oxygens_on_Hf": 0.47}, "Sc": {"effective_coordination_number": 4.45, "oxygen_bond_angstrom": 2.046, "share_of_its_oxygens_on_Si": 0.31, "share_of_its_oxygens_on_Hf": 0.62}}, "Si_O_Si_bridges": 45, "oxygens_on_one_Si": 6, "O_O_bonds": 0}, "structure_from_the_learned_potentials": {"cell_angstrom": [10.5, 10.5, 30.0], "elements": "O Si O O O O Si O O O Si O O O Si O O Si O Si O Si O O O Si O Si Si O Si Si O O O O Si O O O O O Si O O O O O Si Si Si Si O O O O O O O O Si O O Si Si Si O O Si O Si O Hf O O O Hf Hf Hf O O O Hf Hf O O O Hf Hf O O Hf O O O O Hf O O Hf Hf Hf O O O O O O Hf O Hf O O O O O Hf O Hf Hf O Hf O Hf O O O O O O Hf O Hf O O O O O Hf Hf O O O O Sc O O O Cs O O Cs Sc Sc O O Sc O Cs Cs", "tags": "1010111101100101101110101000101111011100001000010010101001000001011011002222222111221221121211111221122211222111212121212121212122112212121112111111111111111111", "positions_angstrom": [[5.311, 0.671, 12.79], [9.276, 6.598, 9.009], [1.305, 9.9, 10.273], [2.996, 5.014, 5.292], [7.877, 1.316, 11.404], [8.865, 7.744, 12.673], [0.621, 4.299, 13.068], [10.092, 10.014, 12.355], [1.563, 6.036, 7.023], [8.914, 6.281, 10.52], [10.384, 10.492, 10.837], [9.256, 2.443, 7.577], [2.486, 1.594, 9.017], [7.456, 9.866, 13.231], [8.118, 1.306, 7.466], [9.068, 10.083, 9.966], [4.598, 5.054, 12.462], [5.619, 5.34, 8.563], [3.078, 0.789, 11.608], [2.674, 0.326, 10.07], [8.03, 3.208, 13.124], [3.418, 9.474, 7.546], [1.738, 9.756, 17.106], [8.483, 7.932, 8.491], [5.247, 8.459, 12.905], [4.455, 5.193, 5.995], [5.246, 6.572, 5.633], [1.819, 4.564, 6.36], [6.052, 9.774, 12.406], [4.248, 5.209, 7.653], [3.792, 1.137, 13.142], [0.103, 3.132, 10.377], [2.102, 4.931, 13.479], [9.034, 3.528, 10.612], [0.328, 7.123, 8.956], [7.151, 5.778, 12.296], [8.953, 9.249, 13.256], [0.979, 3.848, 11.524], [0.644, 3.569, 8.864], [4.739, 2.2, 7.709], [10.146, 8.079, 6.582], [4.772, 8.794, 6.97], [8.722, 6.257, 12.118], [6.522, 4.073, 8.044], [7.016, 1.912, 6.432], [3.622, 9.763, 9.149], [6.17, 6.789, 8.091], [6.462, 9.813, 10.776], [5.922, 2.996, 6.953], [5.887, 7.631, 6.718], [7.611, 0.316, 10.182], [8.675, 8.676, 7.065], [3.336, 0.362, 14.497], [8.685, 10.321, 7.114], [0.182, 1.562, 10.674], [0.257, 4.085, 6.257], [2.465, 3.141, 6.881], [9.953, 5.472, 12.852], [2.119, 8.528, 7.399], [7.323, 1.287, 8.88], [10.026, 3.853, 7.71], [3.101, 0.407, 6.813], [5.366, 3.873, 5.693], [5.933, 4.96, 11.556], [0.922, 7.451, 7.462], [7.87, 2.896, 11.596], [6.428, 3.494, 11.134], [9.201, 5.213, 8.11], [3.67, 4.421, 13.684], [5.396, 5.56, 10.136], [3.167, 1.871, 7.561], [7.318, 8.254, 6.228], [9.772, 2.506, 23.178], [8.417, 9.51, 24.639], [3.166, 6.005, 24.648], [8.416, 6.005, 24.64], [9.784, 6.004, 23.171], [7.115, 4.253, 24.278], [9.784, 9.507, 23.17], [9.709, 6.001, 21.005], [1.73, 5.94, 17.471], [4.082, 7.686, 18.894], [1.87, 7.755, 24.278], [7.122, 7.756, 24.27], [3.971, 0.403, 18.691], [8.358, 0.77, 22.688], [5.967, 2.508, 24.706], [7.825, 9.802, 16.127], [8.517, 7.64, 20.558], [3.108, 4.248, 22.697], [9.05, 9.419, 17.528], [1.862, 0.758, 24.286], [9.126, 6.412, 17.725], [4.045, 4.753, 18.855], [6.903, 4.247, 19.315], [3.873, 7.927, 15.86], [0.34, 9.606, 18.534], [0.714, 2.506, 24.708], [5.637, 4.253, 22.894], [5.798, 5.946, 19.579], [3.106, 0.879, 20.431], [4.532, 6.006, 23.176], [0.388, 4.253, 22.895], [5.976, 6.011, 24.698], [6.884, 0.402, 19.655], [9.186, 2.549, 21.114], [3.121, 7.758, 22.694], [5.636, 0.76, 22.894], [4.52, 2.507, 23.185], [10.105, 0.795, 19.166], [8.628, 0.762, 20.478], [4.387, 6.036, 21.089], [5.978, 9.504, 24.7], [7.256, 6.049, 20.97], [5.647, 7.757, 22.882], [4.397, 9.474, 20.974], [7.115, 0.758, 24.277], [1.886, 9.547, 20.13], [4.532, 9.507, 23.178], [5.552, 9.571, 19.056], [3.158, 2.509, 24.666], [0.31, 5.955, 18.884], [8.359, 4.247, 22.689], [8.485, 4.356, 20.5], [0.725, 6.009, 24.702], [9.257, 9.482, 21.1], [3.166, 9.509, 24.65], [4.31, 2.508, 21.072], [0.388, 0.76, 22.895], [3.107, 0.769, 22.699], [3.095, 4.174, 20.505], [5.84, 9.802, 17.025], [1.864, 4.253, 24.284], [8.409, 2.508, 24.657], [1.922, 6.024, 20.293], [0.399, 7.756, 22.885], [2.058, 2.534, 19.965], [8.372, 7.758, 22.684], [2.938, 7.826, 20.565], [7.59, 6.092, 16.633], [7.927, 4.392, 15.796], [0.724, 9.503, 24.701], [10.33, 7.87, 19.42], [5.814, 6.059, 17.484], [8.708, 2.87, 14.873], [6.806, 7.949, 19.436], [4.255, 5.254, 14.954], [9.331, 9.287, 14.791], [2.721, 7.058, 10.855], [7.023, 7.607, 15.395], [0.136, 3.29, 14.197], [1.047, 2.608, 17.206], [3.56, 9.864, 16.347], [3.68, 6.27, 17.353], [8.064, 1.215, 15.794], [9.93, 4.227, 19.105], [5.219, 7.274, 14.57], [3.723, 2.778, 13.482], [0.88, 7.394, 15.115], [5.684, 2.621, 17.331]]}, "structure_after_r2SCAN": {"cell_angstrom": [10.5, 10.5, 30.0], "elements": "O Si O O O O Si O O O Si O O O Si O O Si O Si O Si O O O Si O Si Si O Si Si O O O O Si O O O O O Si O O O O O Si Si Si Si O O O O O O O O Si O O Si Si Si O O Si O Si O Hf O O O Hf Hf Hf O O O Hf Hf O O O Hf Hf O O Hf O O O O Hf O O Hf Hf Hf O O O O O O Hf O Hf O O O O O Hf O Hf Hf O Hf O Hf O O O O O O Hf O Hf O O O O O Hf Hf O O O O Sc O O O Cs O O Cs Sc Sc O O Sc O Cs Cs", "tags": "1010111101100101101110101000101111011100001000010010101001000001011011002222222111221221121211111221122211222111212121212121212122112212121112111111111111111111", "positions_angstrom": [[5.439, 0.741, 12.694], [9.276, 6.598, 9.009], [1.332, 9.928, 10.232], [2.996, 5.014, 5.292], [7.929, 1.356, 11.377], [8.997, 7.858, 12.593], [0.74, 4.4, 12.938], [10.202, 10.098, 12.322], [1.563, 6.036, 7.023], [8.906, 6.289, 10.512], [10.446, 10.564, 10.81], [9.256, 2.443, 7.577], [2.486, 1.594, 9.017], [7.622, 9.99, 13.244], [8.118, 1.306, 7.466], [9.149, 10.164, 9.916], [4.711, 5.186, 12.477], [5.619, 5.34, 8.563], [3.184, 0.796, 11.511], [2.698, 0.333, 10.04], [8.14, 3.187, 13.144], [3.418, 9.474, 7.546], [1.855, 9.846, 16.599], [8.483, 7.932, 8.491], [5.499, 8.504, 12.96], [4.455, 5.193, 5.995], [5.246, 6.572, 5.633], [1.819, 4.564, 6.36], [6.213, 9.83, 12.421], [4.248, 5.209, 7.653], [3.908, 1.208, 12.978], [0.131, 3.182, 10.374], [2.209, 5.042, 13.318], [9.063, 3.546, 10.605], [0.328, 7.123, 8.956], [7.244, 5.862, 12.343], [9.097, 9.334, 13.254], [1.059, 4.006, 11.382], [0.644, 3.569, 8.864], [4.739, 2.2, 7.709], [10.146, 8.079, 6.582], [4.772, 8.794, 6.97], [8.808, 6.346, 12.125], [6.522, 4.073, 8.044], [7.016, 1.912, 6.432], [3.622, 9.763, 9.149], [6.17, 6.789, 8.091], [6.586, 9.8, 10.778], [5.922, 2.996, 6.953], [5.887, 7.631, 6.718], [7.675, 0.344, 10.18], [8.675, 8.676, 7.065], [3.384, 0.475, 14.294], [8.685, 10.321, 7.114], [0.271, 1.63, 10.712], [0.257, 4.085, 6.257], [2.465, 3.141, 6.881], [10.062, 5.561, 12.805], [2.119, 8.528, 7.399], [7.323, 1.287, 8.88], [10.026, 3.853, 7.71], [3.101, 0.407, 6.813], [5.366, 3.873, 5.693], [6.037, 5.044, 11.585], [0.922, 7.451, 7.462], [7.93, 2.925, 11.628], [6.497, 3.56, 11.203], [9.201, 5.213, 8.11], [3.73, 4.454, 13.57], [5.478, 5.58, 10.14], [3.167, 1.871, 7.561], [7.318, 8.254, 6.228], [10.025, 2.727, 22.353], [8.67, 9.731, 23.814], [3.42, 6.226, 23.823], [8.67, 6.226, 23.815], [10.038, 6.226, 22.346], [7.369, 4.474, 23.452], [10.038, 9.728, 22.344], [9.923, 6.192, 20.197], [1.763, 5.95, 16.674], [4.126, 7.856, 18.274], [2.123, 7.976, 23.453], [7.375, 7.977, 23.444], [4.122, 0.569, 17.894], [8.612, 0.991, 21.863], [6.22, 2.729, 23.881], [8.072, 9.791, 16.062], [8.824, 7.866, 19.499], [3.362, 4.469, 21.872], [9.15, 9.39, 17.678], [2.116, 0.979, 23.46], [9.237, 6.818, 17.795], [4.341, 4.909, 18.102], [7.259, 4.841, 18.117], [3.954, 7.984, 15.449], [0.655, 9.857, 18.133], [0.968, 2.727, 23.883], [5.891, 4.474, 22.068], [5.887, 6.354, 18.798], [3.356, 1.122, 19.734], [4.786, 6.227, 22.351], [0.642, 4.474, 22.07], [6.23, 6.232, 23.873], [7.096, 0.672, 18.82], [9.269, 2.78, 20.264], [3.374, 7.979, 21.869], [5.89, 0.981, 22.068], [4.774, 2.728, 22.36], [10.402, 1.15, 18.383], [8.88, 0.965, 19.627], [4.589, 6.22, 20.309], [6.231, 9.725, 23.874], [7.446, 6.319, 20.097], [5.901, 7.978, 22.057], [4.615, 9.757, 20.207], [7.369, 0.98, 23.452], [2.104, 9.998, 19.625], [4.785, 9.728, 22.352], [5.712, 9.817, 18.492], [3.412, 2.73, 23.841], [0.644, 5.987, 18.29], [8.613, 4.468, 21.864], [8.663, 4.623, 19.652], [0.979, 6.23, 23.877], [9.648, 9.674, 20.206], [3.419, 9.73, 23.825], [4.666, 2.7, 20.248], [0.642, 0.981, 22.069], [3.361, 0.99, 21.874], [3.425, 4.329, 19.777], [5.99, 9.805, 16.397], [2.117, 4.474, 23.459], [8.662, 2.729, 23.832], [2.165, 5.966, 19.637], [0.653, 7.978, 22.06], [2.31, 2.752, 19.274], [8.625, 7.979, 21.859], [2.832, 7.994, 19.802], [7.923, 6.058, 16.521], [8.514, 4.568, 15.494], [0.978, 9.724, 23.876], [11.371, 7.969, 18.936], [5.865, 6.416, 16.564], [9.037, 2.831, 14.807], [6.914, 8.201, 18.655], [4.256, 5.024, 14.956], [9.613, 9.44, 14.745], [2.941, 7.213, 10.891], [7.664, 7.746, 15.303], [0.343, 3.249, 13.935], [1.716, 2.665, 16.473], [3.734, 9.917, 16.018], [3.702, 6.255, 16.67], [8.334, 1.21, 15.738], [10.1, 4.343, 18.286], [5.725, 7.43, 14.762], [3.803, 2.846, 13.236], [1.303, 7.78, 14.419], [5.827, 2.753, 16.59]]}, "run_times": ["melt and quench of 2 cells with the learned potential PET-MAD, 64 runs (160 atoms): 2,066 to 4,854 s each on 4 vCPUs (AMD EPYC, Intel Xeon).", "r²SCAN relaxation, 127 runs (160 atoms): 124 to 1,353 s each on 16 vCPUs (AMD EPYC, Intel Xeon).", "HSE06 single point, 4 runs (160 atoms): 469 to 1,361 s each on 16 vCPUs (AMD EPYC, Intel Xeon)."]}